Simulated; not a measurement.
{"formula": "ScNi", "space_group": "Pm-3m", "property": "Bader charges", "method": {"name": "r²SCAN, with Bader's analysis of the density", "program": "our DFT code", "known_error": "In our tests on over 100 crystals, our DFT code's and VASP's mean charges of an element differed by 0.01 e in the median, and by about 0.3 e at most, in perchlorates, where our DFT code's match a calculation with all the electrons."}, "notes": ["A Bader charge is not an oxidation state: in a salt it's usually smaller, and in an alloy it also counts how the atoms share the space.", "Our own script averages the atoms' charges, and gives any maximum of the density on a bond between two like atoms of a non-metal or metalloid to those atoms.", "Electrons between the atoms, as in an electride, count as an atom's unless the density has a maximum there."], "values": {"mean_charges_e": {"Sc": 1.48, "Ni": -1.48}, "mean_basin_volumes_Å3": {"Sc": 10.8, "Ni": 20.3}}, "structure": {"cell": {"a": 3.146}, "sites": [["Sc", "1a", 0, 0, 0], ["Ni", "1b", 0.5, 0.5, 0.5]], "relaxed_in": "r²SCAN", "starting_structure": "a measured one from the Crystallography Open Database"}, "ground_state": {"method": "r²SCAN", "program": "our DFT code", "energy_above_hull_meV_per_atom": 0, "magnetic_order": "none"}, "run_times": {"this_property": ["Our DFT code, r²SCAN single point with Bader charges (2 atoms, 6,912 k-points): 5 s on 4 vCPUs (Intel Xeon)."]}}